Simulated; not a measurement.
{"formula": "Mg2Sn", "space_group": "Pnma", "property": "Bader charges", "method": {"name": "r²SCAN, with Bader's analysis of the density", "program": "our DFT code", "known_error": "In our tests on over 100 crystals, our DFT code's and VASP's mean charges of an element differed by 0.01 e in the median, and by about 0.3 e at most, in perchlorates, where our DFT code's match a calculation with all the electrons."}, "notes": ["A Bader charge is not an oxidation state: in a salt it's usually smaller, and in an alloy it also counts how the atoms share the space.", "Our own script averages the atoms' charges, and gives any maximum of the density on a bond between two like atoms of a non-metal or metalloid to those atoms.", "Electrons between the atoms, as in an electride, count as an atom's unless the density has a maximum there.", "The values leave out spin–orbit coupling."], "values": {"mean_charges_e": {"Mg": 1.49, "Sn": -2.98}, "mean_basin_volumes_Å3": {"Mg": 8.1, "Sn": 55.0}}, "structure": {"cell": {"a": 7.506, "b": 4.467, "c": 8.504}, "sites": [["Mg", "4c", 0.0396, 0.25, 0.1675], ["Mg", "4c", 0.1345, 0.25, 0.5554], ["Sn", "4c", 0.249, 0.25, 0.8697]], "relaxed_in": "r²SCAN", "starting_structure": "a calculated one from the Alexandria database"}, "ground_state": {"method": "r²SCAN", "program": "our DFT code", "energy_above_hull_meV_per_atom": 76, "magnetic_order": "none"}, "notes_on_the_results": {"notes": ["The remaining notes are on the crystal's structure and ground state.", "The crystal lies 76 meV per atom above another structure of this formula, a measured one (COD 1537878) in space group Fm-3m."]}, "run_times": {"this_property": ["Our DFT code, r²SCAN single point with Bader charges (12 atoms, 320 k-points): 8 s on 16 vCPUs (Intel Xeon)."]}}